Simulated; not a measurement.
{"series": "Ru(CH2CHCH2)2(cod)* + O* → Ru(CH2CHCH2)(cod)* + CH2CHCH2O* (cod is 1,5-cyclooctadiene, C8H12) on Ru(0001)", "what_changes": "the layer that covers the face", "about": "These values are gathered from the members' own records, and the series may have further members that aren't given here. A pair of members is compared in the methods that have both. The methods disagree on it if two put it in opposite orders, each by more than any stated margin, and it's otherwise too close to tell if one is within that margin. Signs are counted likewise. A percentage is null where the mean size is within the margin. Agreement between methods doesn't show that they're right.", "quantities": [{"quantity": "the top above the reactants, in eV", "methods_and_checks": ["Plane-wave PAW DFT. rev-vdW-DF2 made the structures and vibrations, from starts that learned potentials proposed, and r²SCAN+rVV10, optB88-vdW and RPBE are single points on those structures. optB88-vdW is close kin to rev-vdW-DF2, so their agreement shows little. RPBE has no dispersion, so it binds large fragments too weakly, to the slab and to each other. A star marks what is adsorbed. Energies are electronic, with no zero-point energy unless they say so. PET-MAD ran with D3 dispersion. A covered cell keeps its whole layer, and no barrier to getting through that is counted. Against 15 barriers of small molecules on Ru, Rh, Ir and NiAl, derived from measurements (three are those of functionals that match molecular beams, one of them RPBE), the mean absolute error was 0.41 eV (46% of the mean size) in rev-vdW-DF2, 0.50 (55%) in r²SCAN+rVV10, 0.35 (39%) in optB88-vdW and 0.16 (18%) in RPBE. On average rev-vdW-DF2 put the 7 from the gas 0.56 eV (77%) too low, the 5 splittings on the surface 0.29 eV (31%) too low and the 3 recombinations 0.28 eV (22%) too high. In rev-vdW-DF2, 29 differences between them of over 0.2 eV (0.87 on average) were 58% off, and 86% had the right sign. So rev-vdW-DF2 missed our pass mark (0.2 eV and 25%, with differences under 50% off and 85% right in sign). RPBE met it. Trends between faces are barely tested. No measured case had a halogen, a precursor or a large ligand, or was on Mo or a silicide. That check is of clean faces. Among spectators only two values were checked, water's binding among O on Ru and CO's barrier to burning among O on Rh (with 0.44 of a layer, against the measured 0.5), and the mean absolute error was 0.18 eV (20% of the mean size) in rev-vdW-DF2, 0.33 (37%) in r²SCAN+rVV10, 0.18 (21%) in optB88-vdW and 0.27 (30%) in RPBE. These are too few for a pass."], "members": [{"member": "none", "note": "On the lowest proposed path DFT couldn't converge this step's saddle, so the barrier is only an estimate, which may be too high or too low.", "r²SCAN+rVV10": 1.44, "optB88-vdW": 1.45, "RPBE": 1.6}, {"member": "O*, 12 in the cell, or 7.5 a nm²", "note": "On the lowest proposed path DFT couldn't converge this step's saddle, so the barrier is only an estimate, which may be too high or too low. Its own record lists doubts.", "rev-vdW-DF2": 1.69, "r²SCAN+rVV10": 1.82, "optB88-vdW": 1.48, "RPBE": 2.06}]}]}